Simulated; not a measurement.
{"formula": "Mo3Al2Si4", "space_group": "C2", "property": "Bader charges", "method": {"name": "r²SCAN, with Bader's analysis of the density", "program": "our DFT code", "known_error": "In our tests on over 100 crystals, our DFT code's and VASP's mean charges of an element differed by 0.01 e in the median, and by about 0.3 e at most, in perchlorates, where our DFT code's match a calculation with all the electrons."}, "notes": ["Sites are numbered by element in the order of the structure's list, and are given only where an element's atoms differ by 0.05 e or more.", "A Bader charge is not an oxidation state: in a salt it's usually smaller, and in an alloy it also counts how the atoms share the space.", "Our own script averages the atoms' charges, and gives any maximum of the density on a bond between two like atoms of a non-metal or metalloid to those atoms.", "Electrons between the atoms, as in an electride, count as an atom's unless the density has a maximum there."], "values": {"mean_charges_e": {"Mo": -0.41, "Al": 1.76, "Si": -0.57}, "charges_of_unlike_sites_e": {"Mo1": -0.17, "Mo2": -0.54, "Si1": -0.64, "Si2": -0.17, "Si3": -0.73}, "mean_basin_volumes_Å3": {"Mo": 17.3, "Al": 6.2, "Si": 15.2}}, "structure": {"cell": {"a": 4.682, "b": 8.15, "c": 6.544, "beta": 90.12}, "sites": [["Mo", "2a", 0, 0, 0], ["Mo", "4c", 0.2488, 0.7456, 0.3237], ["Al", "4c", 0.2428, 0.4155, 0.3389], ["Si", "2a", 0, 0.3403, 0], ["Si", "2a", 0, 0.6576, 0], ["Si", "4c", 0.2469, 0.5824, 0.6681]], "relaxed_in": "r²SCAN", "starting_structure": "a calculated one from the Materials Project"}, "ground_state": {"method": "r²SCAN", "program": "our DFT code", "energy_above_hull_meV_per_atom": 2, "magnetic_order": "none"}, "run_times": {"this_property": ["Our DFT code, r²SCAN single point with Bader charges (9 atoms, 648 k-points): 23 s on 16 vCPUs (AMD EPYC)."]}}